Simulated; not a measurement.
{"formula": "Zr2TiSn", "space_group": "P4/mmm", "property": "magnetic moments under pressure", "method": {"name": "r²SCAN, from cells of slightly less and more volume with the shape and atoms relaxed, at 0 K", "program": "dft", "known_error": "In our tests of r²SCAN on three strongly magnetic metals, the net moment's fall with pressure was within 12% of the measured one in two of them, but three times too small in YFe₂, and in 29 crystals whose d ln m/d ln V was 1 or more, another meta-GGA found no magnetic order in half, and typically differed by a factor of two in the rest."}, "notes": ["The values leave out spin–orbit coupling.", "The remaining notes are on the crystal's structure and ground state.", "r²SCAN can give a metal moments that are too large, or that the real one lacks, and can choose the wrong order."], "values": {"log_moment_slope_with_log_volume": 2.1, "hydrostatic_bulk_modulus_GPa": 98.6}, "structure": {"cell": {"a": 4.505, "c": 4.197}, "sites": [["Zr", "2e", 0, 0.5, 0.5], ["Ti", "1a", 0, 0, 0], ["Sn", "1c", 0.5, 0.5, 0]], "relaxed_in": "r²SCAN", "starting_structure": "a calculated one from the Alexandria database"}, "ground_state": {"method": "r²SCAN", "program": "dft", "energy_above_hull_meV_per_atom": 68, "magnetic_order": "antiferromagnetic"}, "notes_on_the_results": {"notes": ["With 2% less and more volume (steps of 0.02 in ln V), and the shape and atoms relaxed, in the same magnetic order, the pressure changes by +2.04 and −1.91 GPa, which is a bulk modulus of 98.6 GPa. Each 1% of volume changes a by 0.31% and c by 0.37%.", "The integral of the spin density's size, which is 0.62 μB per atom, changes by −4.61% when squeezed and by +3.81% when stretched, so d ln m/d ln V is 2.10."]}, "run_times": {"this_property": ["r²SCAN relaxation in a fixed cell, 7 runs (8 atoms, 8×8×8 k-mesh, spin-polarised, 1 step): 7 to 20 s each on 16 vCPUs, summing to 1.9 min."]}}